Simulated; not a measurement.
{"formula": "LaAuAl4", "space_group": "Cmcm", "property": "Bader charges", "method": {"name": "r²SCAN, with Bader's analysis of the density", "program": "our DFT code", "known_error": "In our tests on over 100 crystals, our DFT code's and VASP's mean charges of an element differed by 0.01 e in the median, and by about 0.3 e at most, in perchlorates, where our DFT code's match a calculation with all the electrons."}, "notes": ["Sites are numbered by element in the order of the structure's list, and are given only where an element's atoms differ by 0.05 e or more.", "A Bader charge is not an oxidation state: in a salt it's usually smaller, and in an alloy it also counts how the atoms share the space.", "Our own script averages the atoms' charges, and gives any maximum of the density on a bond between two like atoms of a non-metal or metalloid to those atoms.", "Electrons between the atoms, as in an electride, count as an atom's unless the density has a maximum there.", "The values leave out spin–orbit coupling."], "structure": {"cell": {"a": 4.324, "b": 16.132, "c": 6.858}, "sites": [["La", "4c", 0, 0.3876, 0.25], ["Au", "4c", 0, 0.7268, 0.25], ["Al", "4a", 0, 0, 0], ["Al", "4c", 0, 0.5719, 0.25], ["Al", "8f", 0, 0.1798, 0.0542]], "relaxed_in": "r²SCAN", "starting_structure": "a calculated one from the Alexandria database"}, "values": {"mean_charges_e": {"La": 1.22, "Au": -3.53, "Al": 0.58}, "charges_of_unlike_sites_e": {"Al1": -0.22, "Al2": 0.31, "Al3": 1.11}, "mean_basin_volumes_Å3": {"La": 22.6, "Au": 34.8, "Al": 15.6}}, "ground_state": {"method": "r²SCAN", "program": "our DFT code", "energy_above_hull_meV_per_atom": 94, "magnetic_order": "none"}, "run_times": {"this_property": ["Our DFT code, r²SCAN single point with Bader charges (12 atoms, 360 k-points): 36 s on 4 vCPUs (AMD EPYC)."]}}